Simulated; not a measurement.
{"formula": "SrCl6F2", "space_group": "P-1", "property": "effective masses", "method": {"name": "r²SCAN+rVV10 without spin–orbit coupling or phonons, as the bare bands' conductivity masses, averaged over each edge's carriers at 300 K", "program": "The DFT code and BoltzTraP2 26.3.1", "known_error": "In our tests against HSE06 with spin–orbit coupling, r²SCAN's mean masses were 8% off for the electrons of 12 semiconductors and 13% off for the holes of nine, which were mostly too light."}, "notes": ["A carrier's mass is the harmonic mean over directions.", "The distance to the next band is the least at one k-point, among the states within 0.1 eV of the edge.", "Values are capped at 50 mₑ. A heavier mass is only rough, and the interpolation's noise can make it far too light.", "Coordinates of k are in the reciprocal axes of the conventional cell.", "The remaining notes are on the crystal's structure and ground state.", "The gap of a halide in r²SCAN+rVV10 is typically 25 to 35% too narrow, by our tests."], "caution": "The crystal's structure or ground state is in some doubt; see the notes after the results.", "structure": {"cell": {"a": 4.021, "b": 4.334, "c": 15.324, "alpha": 77.28, "beta": 74.34, "gamma": 58.28}, "sites": [["Sr", "1a", 0, 0, 0], ["Cl", "2i", -0.14, 0.8467, 0.6979], ["Cl", "2i", 0.4691, 0.2106, 0.5251], ["Cl", "2i", 0.0832, 0.6244, 0.8142], ["F", "2i", 0.3678, 0.3544, 0.951]], "relaxed_in": "r²SCAN+rVV10", "starting_structure": "a calculated one from the Alexandria database"}, "values": {"electron_mass_mₑ": 0.52, "electron_masses_by_direction_mₑ": {"along b": 0.17, "at 11° from the normal to the bc plane": 30, "normal to the ab plane": "over 50"}, "electron_mass_within_layers_mₑ": 0.34, "electron_density_of_states_mass_mₑ": 3.2, "effective_density_of_conduction_states_at_300_K_per_cm3": 1.4e+20, "conduction_bottom_at": "zone-boundary point k = (0.5, 0.5, 0.5)", "distance_to_the_next_conduction_band_eV": 1.14, "hole_mass_mₑ": 0.88, "hole_masses_by_direction_mₑ": {"along b": 0.3, "at 11° from the normal to the bc plane": 10, "normal to the ab plane": 41}, "hole_mass_within_layers_mₑ": 0.59, "hole_density_of_states_mass_mₑ": 3.0, "effective_density_of_valence_states_at_300_K_per_cm3": 1.3e+20, "valence_top_at": "zone-boundary point k = (0, 0.5, 0.5)", "distance_to_the_next_valence_band_eV": 0.21}, "ground_state": {"method": "r²SCAN+rVV10", "program": "dft", "energy_above_hull_meV_per_atom": 106, "magnetic_order": "none"}, "notes_on_the_results": {"notes": ["Electrons, whose edge lies at the zone-boundary point k = (0.5, 0.5, 0.5): 0.17 mₑ along b, 30.5 at 11° from the normal to the bc plane and 3500 normal to the ab plane, with a harmonic mean of 0.52. Within the layers the mass runs from 0.17 mₑ along b to 30.5 at 11° from the normal to the bc plane, with a harmonic mean of 0.34. Their density-of-states mass, with all bands and valleys, is 3.22 mₑ. At the edge's own wavevector, the next band lies 1.28 eV higher. Among the states within 0.1 eV of the edge, that vertical distance falls to about 1.14 eV.", "The remaining notes are on the crystal's structure and ground state.", "The crystal's relaxation moved far from the starting structure.", "Started from a learned potential's guess instead, DFT relaxes the crystal into another form, with space group P-1 and 23.81 Å³ per atom, which is 43 meV per atom lower.", "Another structure of this formula, one from Alexandria in space group P-1 too but with its atoms arranged differently, lies 43 meV per atom below the crystal."]}, "run_times": {"this_property": ["r²SCAN+rVV10 single point with band energies, 5 runs (9 atoms, 48 k-points): from 8 s (bands at 263 k-points) to 12 s (bands at 320 k-points) on 16 vCPUs (Intel Xeon), summing to 53 s.", "BoltzTraP2, band interpolation and Boltzmann transport (9 atoms, 6 bands, 668 irreducible k-points): 18 s on 4 vCPUs (AMD EPYC).", "Together these used 15 vCPU-minutes."]}}